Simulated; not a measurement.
{"material": "Ag(111) on Li₂O(110) (antifluorite structure)", "family": "metal films on oxides and halides", "design": {"metal": "Ag(111)", "substrate": "Li2O(110)"}, "interface": "Ag(111) on Li₂O(110) (antifluorite structure)", "metal_structure": "fcc", "model": "A clean film on a clean face, at 0 K. It is strained to a common cell with at least six of its atoms to a layer, and never to a smaller one or a multiple of that, even where the two lattices match, so it usually meets the face at many different sites. The work of adhesion is the work to part them, or twice the metal's surface energy if that is less. The contact angle follows from it by the Young–Dupré equation.", "method": "r²SCAN+rVV10 with PAW at 450 eV, in the DFT code. The learned potential PET-MAD searched for the face's reconstruction and the film's placing, and DFT relaxed the lowest that it found, with the ceramic's lower half held and the film's outer layers rigid. There is no dipole correction. Each material's crystal and surface energy, and an insulator's band edges, were calculated once beforehand, and aren't among this design's timed runs.", "check_against_measurements": {"summary": "The work of adhesion was compared with published wetting, mostly read at second hand (Harding 1970, Ogino 1973, Li 1992, Gladkikh 2015, and others). Nearly all is of liquid drops, whose works were divided by 0.78, the median ratio of the liquids' measured tensions to the calculated surface energies. On 46 pairs, changes were 0.73 J/m² off, against 0.84 for predicting none, but changes of substrate alone were no better than predicting none, and Fe, Co and Ni on silica came out about 1 J/m² too low. So the least change is supported only for a change of metal. A single contact angle, fitted to all pairs, does better, at 0.60. Pairs that reacted in the laboratory were left out, though some are allowed here, such as Ti on MgO. The angle was not scored, and the height and the barrier are unchecked. Three pairs that were found later, on Y₂O₃ and BaTiO₃, were missed by 0.4 to 0.6 J/m², and leave those figures nearly as they are. Only 16 of the listed crystals were compared, so the rest are unchecked, as are films of Sb, Bi and compounds.", "properties": {"work of adhesion": {"bar": "missed, with an error in a change of 0.73 J/m² where at most 0.45 was allowed, and 73% of signs right where 80% were needed", "least_change_taken_as_resolved": "0.8 J/m²"}}, "failed": {"a work of adhesion's change between two substrates": "an error in a change of 0.68 J/m², against a bar of 0.45 and 0.60 for predicting no change"}}, "work_of_adhesion_J_per_m2": 0.87, "work_to_part_J_per_m2": 0.87, "work_to_part_before_sides_relax_J_per_m2": 0.96, "work_to_part_by_PET_MAD_J_per_m2": 0.61, "contact_angle_degrees": 107, "metal_surface_energy_J_per_m2": 1.24, "ceramic_surface_energy_mean_of_both_faces_J_per_m2": 1.21, "first_layer_above_highest_ceramic_atom_angstrom": 2.42, "first_layer_to_nearest_ceramic_atom": {"Ag–Li": {"least_angstrom": 2.68, "mean_angstrom": 2.77}, "Ag–O": {"least_angstrom": 2.42, "mean_angstrom": 3.01}}, "in_the_top_angstrom_of_a_cell_of_the_bare_face": "2 Li and 1 O", "area_angstrom2": 73.6, "film_principal_strains": [0.0594, -0.0343], "angle_as_laid_between_film_shortest_in_plane_bond_and_face_shortest_repeat_degrees": 8.9, "k_mesh": [5, 2, 1], "electron_barrier_with_HSE06_edges_eV": 3.85, "ceramic_HSE06_gap_on_its_mesh_eV": 6.67, "barrier_range_over_the_middle_atoms_eV": 0.25, "barrier_definition": "The bulk's HSE06 conduction edge, lined up on the electrostatic potential at the slab's middle atoms, less the slab's r²SCAN+rVV10 Fermi level. The range is the span of those atoms' line-ups. That span is between single sites of a thin, relaxed slab, and isn't the mean's error. In 173 test designs the innermost atoms alone moved the mean by at most about 0.25 eV.", "bulk_HSE06_and_r2SCAN_edges_seconds_on_16_CPUs": 6, "structure_relaxed_by_PET_MAD": {"cell_angstrom": [[3.226, 4.562, 0.0], [-9.677, 9.124, 0.0], [0.0, 0.0, 28.606]], "elements": ["Li", "Li", "Li", "Li", "Li", "Li", "Li", "Li", "Li", "Li", "O", "O", "O", "O", "O", "Li", "Li", "Li", "Li", "Li", "O", "O", "O", "O", "O", "Li", "Li", "Li", "Li", "Li", "Li", "Li", "Li", "Li", "Li", "Li", "Li", "Li", "Li", "Li", "O", "O", "O", "O", "O", "Li", "Li", "Li", "Li", "Li", "Li", "Li", "Li", "Li", "Li", "O", "O", "O", "O", "O", "Li", "Li", "Li", "Li", "Li", "Li", "Li", "Li", "Li", "Li", "O", "O", "O", "O", "O", "Li", "Li", "Li", "Li", "Li", "O", "O", "O", "O", "O", "Li", "Li", "Li", "Li", "Li", "Ag", "Ag", "Ag", "Ag", "Ag", "Ag", "Ag", "Ag", "Ag", "Ag", "Ag", "Ag", "Ag", "Ag", "Ag", "Ag", "Ag", "Ag", "Ag", "Ag", "Ag", "Ag", "Ag", "Ag", "Ag", "Ag", "Ag", "Ag", "Ag", "Ag", "Ag", "Ag", "Ag", "Ag", "Ag", "Ag", "Ag", "Ag", "Ag", "Ag"], "positions_angstrom": [[-4.838, 10.15, 5.5], [-1.612, 5.588, 5.5], [-4.838, 5.588, 5.5], [-8.064, 10.15, 5.5], [1.613, 5.588, 5.5], [-8.065, 8.092, 5.501], [-1.613, 8.092, 5.501], [-4.839, 8.092, 5.501], [1.613, 3.53, 5.501], [-1.613, 3.53, 5.501], [-6.45, 9.121, 5.582], [-3.225, 4.559, 5.582], [-3.225, 9.121, 5.582], [-6.45, 13.683, 5.582], [0.001, 4.559, 5.582], [-6.452, 12.541, 7.095], [-3.227, 7.979, 7.095], [-6.452, 7.979, 7.095], [-0.001, 3.417, 7.095], [-3.227, 3.417, 7.095], [-4.839, 11.403, 7.055], [-1.613, 6.841, 7.055], [-4.839, 6.841, 7.055], [-8.064, 11.403, 7.055], [-1.613, 2.279, 7.055], [-6.451, 10.264, 7.096], [-3.225, 5.702, 7.096], [-3.225, 10.264, 7.096], [0.0, 1.14, 7.096], [0.0, 5.702, 7.096], [-4.839, 10.264, 8.714], [-1.613, 5.702, 8.714], [-4.839, 5.702, 8.714], [-8.064, 10.264, 8.714], [1.613, 5.702, 8.714], [-8.064, 7.983, 8.714], [-1.613, 7.983, 8.714], [-4.839, 7.983, 8.714], [1.613, 3.421, 8.714], [-1.613, 3.421, 8.714], [-6.452, 9.124, 8.714], [-3.226, 4.562, 8.714], [-3.226, 9.124, 8.714], [0.0, 0.0, 8.714], [-0.0, 4.562, 8.714], [-6.452, 12.539, 10.322], [-3.225, 7.982, 10.316], [-6.458, 7.976, 10.318], [0.007, 3.42, 10.319], [-3.216, 3.423, 10.315], [-6.459, 10.262, 10.315], [-3.219, 5.709, 10.318], [-3.225, 10.265, 10.317], [-0.006, 1.141, 10.319], [0.002, 5.708, 10.322], [-4.842, 11.398, 10.325], [-1.605, 6.847, 10.326], [-4.836, 6.841, 10.322], [1.612, 2.276, 10.329], [-1.608, 2.282, 10.33], [-4.854, 10.235, 11.912], [-1.607, 5.706, 11.939], [-4.828, 5.695, 11.922], [-8.08, 10.235, 11.925], [1.609, 5.691, 11.939], [-8.068, 7.973, 11.937], [-1.594, 8.007, 11.91], [-4.846, 7.985, 11.919], [1.62, 3.424, 11.937], [-1.593, 3.442, 11.922], [-6.459, 9.101, 11.985], [-3.211, 4.577, 11.985], [-3.223, 9.12, 11.972], [-9.679, 9.108, 12.001], [0.008, 4.568, 12.001], [-6.441, 12.442, 13.586], [-3.2, 7.922, 13.508], [-6.43, 7.874, 13.573], [0.018, 3.36, 13.57], [-3.192, 3.387, 13.532], [-4.854, 11.359, 13.468], [-1.59, 6.88, 13.469], [-4.837, 6.838, 13.467], [1.609, 2.255, 13.47], [-1.599, 2.293, 13.471], [-6.478, 10.287, 13.54], [-3.247, 5.801, 13.584], [-3.25, 10.313, 13.516], [-0.012, 1.19, 13.574], [-0.012, 5.794, 13.592], [-0.887, 12.642, 16.04], [-2.274, 10.23, 16.05], [-5.161, 10.832, 15.91], [-3.691, 13.179, 16.152], [-6.571, 13.517, 16.167], [-9.484, 13.821, 16.171], [-4.93, 15.796, 15.885], [-7.943, 16.133, 15.876], [-1.267, 7.454, 15.897], [0.543, 9.62, 16.16], [0.48, 11.5, 18.361], [-1.13, 9.194, 18.412], [-4.038, 9.728, 18.356], [-2.381, 11.968, 18.412], [-5.242, 12.455, 18.432], [-8.145, 12.906, 18.452], [-3.693, 14.818, 18.378], [-6.594, 15.26, 18.353], [-9.514, 15.671, 18.333], [-7.847, 17.887, 18.465], [-1.42, 5.919, 20.753], [0.193, 8.2, 20.753], [-2.71, 8.656, 20.753], [-1.097, 10.937, 20.753], [-4.0, 11.393, 20.753], [-6.903, 11.849, 20.753], [-2.387, 13.674, 20.753], [-5.29, 14.13, 20.753], [-8.194, 14.586, 20.753], [-6.581, 16.867, 20.753], [-0.989, 12.609, 23.106], [-2.602, 10.328, 23.106], [-5.506, 10.785, 23.106], [-3.893, 13.066, 23.106], [-6.796, 13.522, 23.106], [-9.699, 13.978, 23.106], [-5.183, 15.803, 23.106], [-8.086, 16.259, 23.106], [-1.312, 7.591, 23.106], [0.301, 9.872, 23.106]]}, "structure_relaxed_by_DFT": {"cell_angstrom": [[3.226, 4.562, 0.0], [-9.677, 9.124, 0.0], [0.0, 0.0, 28.606]], "elements": ["Li", "Li", "Li", "Li", "Li", "Li", "Li", "Li", "Li", "Li", "O", "O", "O", "O", "O", "Li", "Li", "Li", "Li", "Li", "O", "O", "O", "O", "O", "Li", "Li", "Li", "Li", "Li", "Li", "Li", "Li", "Li", "Li", "Li", "Li", "Li", "Li", "Li", "O", "O", "O", "O", "O", "Li", "Li", "Li", "Li", "Li", "Li", "Li", "Li", "Li", "Li", "O", "O", "O", "O", "O", "Li", "Li", "Li", "Li", "Li", "Li", "Li", "Li", "Li", "Li", "O", "O", "O", "O", "O", "Li", "Li", "Li", "Li", "Li", "O", "O", "O", "O", "O", "Li", "Li", "Li", "Li", "Li", "Ag", "Ag", "Ag", "Ag", "Ag", "Ag", "Ag", "Ag", "Ag", "Ag", "Ag", "Ag", "Ag", "Ag", "Ag", "Ag", "Ag", "Ag", "Ag", "Ag", "Ag", "Ag", "Ag", "Ag", "Ag", "Ag", "Ag", "Ag", "Ag", "Ag", "Ag", "Ag", "Ag", "Ag", "Ag", "Ag", "Ag", "Ag", "Ag", "Ag"], "positions_angstrom": [[-4.838, 10.15, 5.5], [-1.612, 5.588, 5.5], [-4.838, 5.588, 5.5], [-8.064, 10.15, 5.5], [1.613, 5.588, 5.5], [-8.065, 8.092, 5.501], [-1.613, 8.092, 5.501], [-4.839, 8.092, 5.501], [1.613, 3.53, 5.501], [-1.613, 3.53, 5.501], [-6.45, 9.121, 5.582], [-3.225, 4.559, 5.582], [-3.225, 9.121, 5.582], [-6.45, 13.683, 5.582], [0.001, 4.559, 5.582], [-6.452, 12.541, 7.095], [-3.227, 7.979, 7.095], [-6.452, 7.979, 7.095], [-0.001, 3.417, 7.095], [-3.227, 3.417, 7.095], [-4.839, 11.403, 7.055], [-1.613, 6.841, 7.055], [-4.839, 6.841, 7.055], [-8.064, 11.403, 7.055], [-1.613, 2.279, 7.055], [-6.451, 10.264, 7.096], [-3.225, 5.702, 7.096], [-3.225, 10.264, 7.096], [0.0, 1.14, 7.096], [0.0, 5.702, 7.096], [-4.839, 10.264, 8.714], [-1.613, 5.702, 8.714], [-4.839, 5.702, 8.714], [-8.064, 10.264, 8.714], [1.613, 5.702, 8.714], [-8.064, 7.983, 8.714], [-1.613, 7.983, 8.714], [-4.839, 7.983, 8.714], [1.613, 3.421, 8.714], [-1.613, 3.421, 8.714], [-6.452, 9.124, 8.714], [-3.226, 4.562, 8.714], [-3.226, 9.124, 8.714], [0.0, 0.0, 8.714], [0.0, 4.562, 8.714], [-6.451, 12.539, 10.332], [-3.225, 7.982, 10.328], [-6.457, 7.976, 10.329], [0.007, 3.421, 10.327], [-3.216, 3.424, 10.325], [-6.458, 10.261, 10.325], [-3.218, 5.709, 10.33], [-3.224, 10.264, 10.328], [-0.005, 1.14, 10.328], [0.001, 5.707, 10.333], [-4.844, 11.398, 10.32], [-1.606, 6.848, 10.321], [-4.838, 6.842, 10.316], [1.61, 2.278, 10.32], [-1.608, 2.284, 10.32], [-4.855, 10.237, 11.928], [-1.606, 5.71, 11.956], [-4.828, 5.698, 11.938], [-8.079, 10.239, 11.933], [1.611, 5.694, 11.947], [-8.068, 7.974, 11.952], [-1.591, 8.008, 11.928], [-4.846, 7.984, 11.936], [1.618, 3.426, 11.945], [-1.592, 3.443, 11.932], [-6.463, 9.104, 11.981], [-3.209, 4.58, 11.982], [-3.224, 9.122, 11.968], [-9.681, 9.111, 11.991], [0.008, 4.572, 11.992], [-6.446, 12.442, 13.586], [-3.199, 7.924, 13.52], [-6.434, 7.875, 13.584], [0.018, 3.361, 13.573], [-3.182, 3.392, 13.544], [-4.856, 11.362, 13.468], [-1.589, 6.886, 13.474], [-4.837, 6.84, 13.464], [1.606, 2.26, 13.461], [-1.598, 2.297, 13.46], [-6.484, 10.29, 13.549], [-3.241, 5.805, 13.596], [-3.25, 10.315, 13.532], [-0.012, 1.196, 13.575], [-0.002, 5.801, 13.596], [-0.885, 12.653, 16.039], [-2.262, 10.233, 16.044], [-5.134, 10.846, 15.901], [-3.67, 13.195, 16.14], [-6.555, 13.526, 16.147], [-9.493, 13.819, 16.149], [-4.92, 15.807, 15.882], [-7.95, 16.13, 15.874], [-1.286, 7.445, 15.893], [0.533, 9.606, 16.143], [0.463, 11.48, 18.324], [-1.132, 9.172, 18.367], [-4.031, 9.726, 18.328], [-2.39, 11.966, 18.367], [-5.246, 12.452, 18.38], [-8.151, 12.893, 18.391], [-3.69, 14.816, 18.345], [-6.601, 15.247, 18.321], [-9.531, 15.649, 18.301], [-7.855, 17.864, 18.408], [-1.425, 5.923, 20.666], [0.188, 8.204, 20.666], [-2.716, 8.66, 20.666], [-1.103, 10.941, 20.666], [-4.006, 11.397, 20.666], [-6.909, 11.854, 20.666], [-2.393, 13.678, 20.666], [-5.296, 14.134, 20.666], [-8.199, 14.591, 20.666], [-6.586, 16.872, 20.666], [-0.995, 12.614, 23.019], [-2.608, 10.333, 23.019], [-5.511, 10.789, 23.019], [-3.898, 13.07, 23.019], [-6.802, 13.526, 23.019], [-9.705, 13.982, 23.019], [-5.189, 15.807, 23.019], [-8.092, 16.263, 23.019], [-1.318, 7.596, 23.019], [0.295, 9.877, 23.019]]}, "run_times": ["search of a film's placings with PET-MAD (130 atoms): 53 s on 16 vCPUs (Intel Xeon).", "r²SCAN+rVV10 relaxation of a slab, 5 runs (40 to 130 atoms): 49 to 220 s each on 16 vCPUs (AMD EPYC, Intel Xeon).", "r²SCAN+rVV10 levels of a slab (130 atoms): 242 s on 16 vCPUs (Intel Xeon)."]}